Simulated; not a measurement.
{"formula": "Hf2CuGa3", "space_group": "R-3m", "property": "electric field gradients and quadrupole couplings", "method": {"name": "r²SCAN", "program": "dft", "known_error": "In our tests on 74 crystals, 83 quadrupole couplings of various elements lay typically 10% from the measured ones, and within 25% four times in five, though small ones can be far off."}, "notes": ["The gradients are for atoms at rest. Vzz is the tensor's principal value of largest size. A coupling is the size of eQVzz/h, for the isotope's tabulated quadrupole moment Q (Stone, IAEA, INDC(NDS)-0833, 2021).", "Spin–orbit coupling is left out, which can move the gradients at and beside Hf. In our tests it moved some heavy elements' by next to nothing, and Bi's in Bi₂Se₃ by over half."], "caution": "Some of these results are doubtful; see the notes after them.", "values": {"sites": {"Hf": {"Vzz_1e21_V_per_m2": -4.24, "asymmetry": 0.0, "isotope": "177Hf", "quadrupole_coupling_size_MHz": 346, "highest_NQR_line_MHz": 74.0}, "Cu": {"Vzz_1e21_V_per_m2": 2.06, "asymmetry": 0.0, "Vzz_axis": "along c", "isotope": "63Cu", "quadrupole_coupling_size_MHz": 11.0, "highest_NQR_line_MHz": 5.49}, "Ga": {"Vzz_1e21_V_per_m2": 5.57, "asymmetry": 0.91, "isotope": "69Ga", "quadrupole_coupling_size_MHz": 23.0, "highest_NQR_line_MHz": 13.0}}}, "structure": {"cell": {"a": 5.194, "c": 12.318}, "sites": [["Hf", "6c", 0, 0, 0.3747], ["Cu", "3a", 0, 0, 0], ["Ga", "9d", 0.5, 0, 0.5]], "relaxed_in": "r²SCAN", "starting_structure": "a guess, made by putting other elements into another crystal's structure, and relaxing or resizing it with learned potentials"}, "ground_state": {"method": "r²SCAN", "program": "dft", "energy_above_hull_meV_per_atom": 40, "magnetic_order": "none"}, "notes_on_the_results": {"notes": ["By Löwdin's projections, Cu's d orbitals hold 9.66 electrons, and dxy + dx²−y² − (dxz + dyz)/2 − dz² is −0.01, with z along the axis of Vzz. These counts move charge from anions to cations, so they compare only between sites with like neighbours, and to about 0.03 electron. A positive imbalance makes Vzz more positive, but uneven p orbitals, which aren't counted, often outweigh it.", "At Hf and Ga, a coarser mesh of k-points may change the gradient by up to a quarter, or by 0.04 × 10²¹ V/m² where it is small.", "Where the asymmetry is near 1, Vzz's sign and axis say little.", "The remaining notes are on the crystal's structure and ground state.", "The crystal lies 40 meV per atom above another structure of this formula, one from the Materials Project in space group Cm."]}, "run_times": {"this_property": ["r²SCAN single point with electric field gradients (6 atoms, 16×16×16 k-mesh): 25 s on 16 vCPUs (Intel Xeon).", "r²SCAN single point with electric field gradients (6 atoms, 13×13×13 k-mesh): 61 s on 4 vCPUs (Intel Xeon).", "r²SCAN single point (6 atoms, 1,024 k-points): 42 s on 4 vCPUs (Intel Xeon).", "Together these used 14 vCPU-minutes."]}}